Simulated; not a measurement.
{"formula": "Mn2RuPt9", "space_group": "P4/mmm", "property": "plasma frequency and Fermi velocity", "method": {"name": "r²SCAN", "program": "The DFT code and BoltzTraP2 26.3.1", "known_error": "In our tests on 28 metals, its plasma frequencies missed the measured ones by 13% in the median and were mostly too high, most of all in the magnets Fe and FeSn, at 1.7 and 2.6 times the measured."}, "notes": ["BoltzTraP2 interpolated the bands from 13311 irreducible k-points. The sums over the Fermi surface are at 300 K, without spin–orbit coupling. The plasma frequency is Drude's, unscreened. All electrons are taken to have one mean free path λ, which isn't calculated. Correlations that make electrons heavier are left out.", "These are the figures of the magnetic order that is given, and can change much with that order.", "The remaining notes are on the crystal's structure and ground state.", "The magnetic orders were compared without spin–orbit coupling, which is strong on Ru, and can change which is lowest.", "r²SCAN can give a metal moments that are too large, or that the real one lacks, and can choose the wrong order."], "structure": {"cell": {"a": 3.918, "c": 11.787}, "sites": [["Mn", "2g", 0, 0, 0.3362], ["Ru", "1a", 0, 0, 0], ["Pt", "1c", 0.5, 0.5, 0], ["Pt", "2e", 0, 0.5, 0.5], ["Pt", "2h", 0.5, 0.5, 0.3338], ["Pt", "4i", 0, 0.5, 0.1669]], "relaxed_in": "r²SCAN", "starting_structure": "a calculated one from the Alexandria database"}, "values": {"plasma_frequency_eV": 5.09, "rms_fermi_velocity_1e5_m_per_s": 4.73, "resistivity_times_mean_free_path_1e-16_ohm_m2": 10.4, "lowest_plasma_frequency_eV": 4.32, "highest_plasma_frequency_eV": 5.44, "resistivity_times_mean_free_path_along_best_axis_1e-16_ohm_m2": 9.22, "resistivity_times_mean_free_path_along_worst_axis_1e-16_ohm_m2": 13.9, "spin_polarisation_of_current_percent": 23}, "ground_state": {"method": "r²SCAN", "program": "dft", "energy_above_hull_meV_per_atom": 24, "magnetic_order": "ferromagnetic"}, "notes_on_the_results": {"notes": ["The plasma frequency is 5.44 eV in the ab plane and 4.32 along c, with a root mean square of 5.09.", "The resistivity times λ is 9.22 × 10⁻¹⁶ Ω m² in the ab plane and 13.9 along c, with a harmonic mean of 10.4.", "The mean plasma frequency is 3.99 eV for the majority spin and 3.16 eV for the minority spin, which add in squares. In these sums the two spins have 0.35 and 0.32 states per eV and atom, with root-mean-square velocities of 5.15 and 4.22 × 10⁵ m/s. With one relaxation time, the current's spin polarisation is 23%, in favour of the majority spin."]}, "run_times": {"this_property": ["r²SCAN single point with band energies, 74 runs (12 atoms, 784 k-points, spin-polarised): from 29 s (bands at 324 k-points) to 2.3 min (bands at 320 k-points) on 16 vCPUs (Intel Xeon), summing to 76 min.", "BoltzTraP2, band interpolation and Boltzmann transport, 5 runs (12 atoms): from 11 s (25 bands, 56 irreducible k-points) to 38 s (24 bands, 1,800 irreducible k-points) on 4 vCPUs (AMD EPYC), summing to 97 s.", "BoltzTraP2, band interpolation and Boltzmann transport, 2 runs (12 atoms, 25 bands): 2.1 min (4,800 irreducible k-points) and 17 min (13,311 irreducible k-points) on 32 vCPUs (AMD EPYC).", "Together these used 31 vCPU-hours."]}}